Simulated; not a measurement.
{"series": "S in place of the N on the dangling bonds in a stack of Al₂O₃ on GaN(0001)", "what_changes": "the site", "about": "These values are gathered from the members' own records, and the series may have further members that aren't given here. A pair of members is compared in the methods that have both. The methods disagree on it if two put it in opposite orders, each by more than any stated margin, and it's otherwise too close to tell if one is within that margin. Signs are counted likewise. A percentage is null where the mean size is within the margin. Agreement between methods doesn't show that they're right.", "quantities": [{"quantity": "the energy that passivation takes up, in eV, with atoms exchanged with their elements and the Fermi level at mid-gap in GaN", "methods_and_checks": ["Plane-wave PAW DFT, with waves that fade out about a cutoff of 510 eV and end at 561, the one k-point (¼, ¼, ¼) and 0.01 eV of Gaussian smearing. The meta-GGA r²SCAN and the screened hybrid HSE06 each relaxed all the atoms, at a fixed lattice. The learned potential PET-MAD proposed the forms. Each defect is in its lowest held charge, and a group such as OH is whole unless a note says otherwise. A layer's band edges are calculated apart, in the same functional on a k-mesh, and lined up by the potential at its inner atoms. They are the bulk material's, and lack a thin layer's confinement, though a monolayer's are those of the lone sheet. A crystal's have r²SCAN's shift from spin–orbit coupling, which nothing else has, and a glass's lie in the tails of its bands. Against 10 measured activation energies of H₂'s reaction with dangling bonds and of the H's loss, with zero-point terms, HSE06 was 0.35 eV off on average (16% of their size). That missed our marks, but beat predicting no change between like cases. The others' mean misses were: HISS 0.36 eV (17%), r²SCAN 0.39 eV (18%). At the Si and Ge of a channel, its barriers counted from H₂ in the gas were on average 0.33 eV too low (21%), and its energies to free an H atom 0.48 eV too high (18%). Some of the measured barriers count from H₂ dissolved in the oxide, which could move that first error by 0.1 eV (6%) either way. Those are all in Si, SiGe, SiC or SiO₂, and no other material's, passivant's or step's energy was checked. r²SCAN's anharmonic X–H stretches were on average 2.6% from 12 measured ones, some of them on free surfaces. That failed our check, as it did no better between like cases than predicting no change. Against 10 measured levels of dangling bonds at Si and SiC under SiO₂, HSE06 was 0.58 eV off on average (28% of the gap). That failed our check, as it did no better between like cases than predicting no change. On Si its +1/0 levels were on average 0.31 eV too low (28%), and its 0/−1 levels 0.13 eV too high (12%). On SiC those of a C adatom over a second-layer C, which may not be the measured centre, were 2.01 eV too high (62%). On the hollow site, which was tried afterwards, its +1/0 level was 0.43 eV too low (13%), and its 0/−1 level 0.92 eV too high (28%). Against 46 measured levels of main-group defects in bulk crystals, placed in the middle of such stacks' channels, HSE06 gave a value for 43, and was 0.13 eV off on average (7% of the gap). That missed our marks, but beat predicting no change between like cases. Against 24 measured levels of transition metals placed likewise, HSE06 was 0.18 eV off on average (13% of the gap). That passed our check. Against 9 measured levels in insulators, which are less surely assigned, HSE06 gave a value for 7, and was 0.54 eV off on average (8% of the insulator's calculated gap), mostly too low. That missed our marks, but beat predicting no change between like cases. Against 36 measured valence offsets at insulators, HSE06 was 0.73 eV off on average (36% of their size), mostly too low. That missed our marks, but beat predicting no change between like cases. HSE06's isotropic hyperfine couplings were a median of 22% from 9 measured ones. That missed our marks, but beat predicting no change between like cases. For Al₂O₃ on GaN(0001), the HSE06 barrier for holes from GaN into amorphous Al₂O₃, at its (0001) face, is 0.65 eV (60%) under the median of 5 laboratories' measurements, which span 1.4 eV. For Al₂O₃ on GaN(0001), the HSE06 barrier for holes from GaN into amorphous Al₂O₃, at its (000-1) face, is 0.56 eV (28%) under one laboratory's measurement. For Al₂O₃ on GaN(0001), the HSE06 barrier for electrons from GaN into amorphous Al₂O₃, at its (0001) face, is 0.40 eV (18%) under one laboratory's measurement. On Al₂O₃ on GaN(0001): The disorder of so small a cell leaves a built-in field of about 0.9 V/nm in the film, in HSE06, which shifts its levels with depth. The Al₂O₃ has partly ordered, following the crystal, with its O in five planes, so it is no true glass, though its band edges are taken as the glass's."], "members": [{"member": "a dangling bond on N, backed by three Ga, at H166, 1.2 Å into the GaN from interface 2, the N face, (000-1), of GaN under Al₂O₃", "note": "At mid-gap HSE06 has the charge −1 when bare, and 0 with the passivant.", "HSE06": -1.91, "HISS": -1.98, "r²SCAN": -1.63}, {"member": "a dangling bond on N, backed by three Ga, at H167, 1.3 Å into the GaN from interface 2, the N face, (000-1), of GaN under Al₂O₃", "note": "At mid-gap HSE06 has the charge −1 when bare, and 0 with the passivant.", "HSE06": -1.77, "HISS": -1.85, "r²SCAN": -1.49}, {"member": "a dangling bond on N, backed by three Ga, at H168, 1.3 Å into the GaN from interface 2, the N face, (000-1), of GaN under Al₂O₃", "note": "At mid-gap HSE06 has the charge −1 when bare, and 0 with the passivant.", "HSE06": -1.85, "HISS": -1.93, "r²SCAN": -1.56}], "agreement": {"margin": 0.05, "all methods": {"on_each_member's_sign": {"agree": 3, "disagree": 0}, "on_each_pair's_order": {"agree": 2, "disagree": 0, "too_close_to_tell": 1}}, "HISS against HSE06": {"on_each_member's_sign": {"agree": 3, "disagree": 0}, "on_each_pair's_order": {"agree": 2, "disagree": 0, "too_close_to_tell": 1}, "mean_difference": -0.0767, "mean_absolute_difference_as_percent_of_the_mean_size": 4.2, "mean_absolute_difference_in_changes_between_members_as_percent_of_their_mean_size": 7.1}, "r²SCAN against HSE06": {"on_each_member's_sign": {"agree": 3, "disagree": 0}, "on_each_pair's_order": {"agree": 3, "disagree": 0}, "mean_difference": 0.283, "mean_absolute_difference_as_percent_of_the_mean_size": 15.4, "mean_absolute_difference_in_changes_between_members_as_percent_of_their_mean_size": 7.1}}}]}